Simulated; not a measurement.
{"formula": "SiC", "crystal": "3C-SiC", "space_group": "F-43m", "property": "how much a point defect lowers the lattice thermal conductivity", "of": {"defect": "Ca on Si's site", "site": "4a (0, 0, 0)", "charge": -1, "unpaired_electrons": 1, "guest's_distance_from_that_site_in_r²SCAN_Å": 0.15, "masses_amu": {"Ca": 40.1, "Si": 28.1}, "1e20_per_cm3_as_percent_of_the_atoms": 0.1}, "series": ["Defects on Si's site in 3C-SiC, at a charge of −1, as scatterers of heat", "Ca on Si's site in 3C-SiC, at each charge, as a scatterer of heat", "Ca on Si's site in different crystals, at a charge of −1, as a scatterer of heat"], "method": {"programs": "VASP 6.6.1 for the forces, phono3py 4.13 for three-phonon scattering and the Boltzmann equation, FourPhonon 1.3 for four-phonon scattering, and our own scripts for the sum over the three lowest branches, isotope scattering (by Tamura's formula), relaxations, force constants and T-matrix", "steps": ["The defect's spin and starting structure were taken from a separate search of ours in VASP, among several structures. By that search's energies in r²SCAN, set against HSE06's band edges, this is its stable charge for Fermi levels from 1.44 to 1.95 eV above the valence-band top, in a gap of 2.23 eV.", "It was relaxed in r²SCAN in supercells of 64 and 216 sites, and from r²SCAN's structure in HSE06 and in PBEsol in 64, each at that method's own lattice constants, in a uniform background charge, with its spin held. Since one k-point can distort a defect in the small supercell, r²SCAN relaxed it there with 4 symmetric ones, and the force that one alone then leaves was taken out of the other two methods' relaxations. Its distances and stretching constants are given for the large supercell in r²SCAN, and for the small one in the other two. ", "In each of those, force constants were calculated for the guest and its first neighbours, and for any far-moved or spin-bearing atoms and their neighbours, by moves of ±0.02 Å, with symmetry used for equivalent atoms. In r²SCAN's small supercell that was done for the nearest 17 atoms, out to about the second neighbours, and every method takes the outer ones' part from there. HSE06 and PBEsol take the change from the small supercell to the large one from r²SCAN. Further out, to about 8 Å, the change in the force constants comes from the defect's strain and the pure crystal's third-order constants.", "Each phonon's rate of scattering is the T-matrix's, which holds to all orders for one defect in an endless crystal (after Mingo and others, 2010). It's averaged over the defect's orientations, multiplied by the concentration, and added to the phonon's other rates. A rate that is given for a frequency is a weighted mean over the phonons within about 12% of it, each scaled to it as the fourth power (or within about 20% and as the square, for the pure crystal's). So near a sharp resonance it can be far from the rate at that very frequency. Mass and bonds interfere, so their separate parts don't add up to the whole. A resonance here is a frequency at which one scattering channel's phase shift rises through an odd multiple of π/2, where that channel scatters as strongly as it can. It may be sharp or very broad, and is counted only if the shift goes on by at least 0.1π before it falls back. The shifts are found with the crystal's spectrum smoothed over about 0.2% of its highest frequency, so a resonance that needs a sharper feature of that spectrum, such as a flat band's edge, isn't counted. In 200 tests on coarser grids of frequencies and wavevectors, 96% gave the same result within 3%. In the others the lowest resonance moved by up to 60%, or was found on only one grid.", "The pure crystal was relaxed in each method, at 0 K and with no thermal expansion. HSE06's was relaxed in r²SCAN with the hybrid's change in the forces and stress added, as found in a supercell of 64 atoms.", "Its harmonic force constants come from moving each atom by ±0.02 Å, in r²SCAN in a supercell of 216 atoms. HSE06's and PBEsol's are those, plus the method's own difference from r²SCAN in 64 atoms. Each supercell has one k-point, away from Γ, and a cutoff of 420 eV. The dipoles' long-range part has VASP's Born charges in PBEsol, and the electronic permittivity in r²SCAN from our DFT code. It's multiplied by 1.02 in HSE06 and 0.92 in PBEsol, as fitted to their distant force constants.", "Its third- and fourth-order constants were fitted to the forces in small, randomly shaken supercells, in r²SCAN and in PBEsol. HSE06 has no fit of its own. It takes r²SCAN's, with the third order multiplied by 1.02, the ratio of the two methods' cubic forces in one shaken supercell.", "The conductivity is the lattice's alone, with three-phonon, four-phonon and natural isotope scattering, and is a mean over directions unless one is named. Relaxation times were summed over a mesh of 29,791 wavevectors, except in the three lowest branches, which our own script summed over 6,000 distinct ones that crowd towards Γ. There the three- and four-phonon rates are interpolated, with the three-phonon ones near Γ calculated on meshes two and four times as fine. For longer waves than were calculated, both are taken to fall as the square of the frequency. What the full solution of the Boltzmann equation adds to the relaxation times' result was taken from a mesh of 9,261 wavevectors, and the tunnelling between branches was added."], "known_error": "This method missed our pass mark against measurements at 300 K. For 11 impurities that give few free carriers, r²SCAN's added thermal resistivity is typically off by a factor of 1.6, either way, where the mark was 1.5. The worst three are off by 2.5 to 3, and the conductivity itself typically by 22%. Of 21 pairs of their samples that differ clearly, 15 are in the right order. A twelfth impurity gave no result. It's much worse for dopants that give free carriers. For five in Si, 3C-SiC and GaN, the measured added resistivity is typically four times r²SCAN's, and can be far more, probably because the carriers' own scattering is left out. So these values aren't those of a crystal with that many free carriers. The change in the force constants is cut off beyond the nearest atoms, in every method alike. Against r²SCAN's own forces for a frozen sound wave, on ten dopants, that put the bonds' part of the scattering off by about 10% in the middle of the acoustic band, and by a typical factor of 1.5 (2.7 at worst) at the lowest frequencies tested, either way. Against published calculations of 12 defects, r²SCAN's added resistivity is within 40% for nine. For three shallow dopants it's about two to four times smaller than theirs, which we haven't explained."}, "results": {"r²SCAN": {"mean_conductivity_at_300_K_without_free_carriers_W_per_m_K": {"pure": 477, "1e17 per cm³": 474, "1e18 per cm³": 453, "1e19 per cm³": 360, "1e20 per cm³": 197, "1e21 per cm³": 67.4}, "defects_per_cm3_that_lower_it_by": {"a tenth": 2.4e+18, "half": 5.6e+19}, "with_1e20_defects_per_cm3": {"fall_at_300_K_percent": 59, "added_thermal_resistivity_at_300_K_m_K_per_kW": 3.0, "conductivity_at_300_K_with_part_of_the_scattering_W_per_m_K": {"the change of mass alone": 399, "the change of the bonds alone": 206}, "other_conductivities_W_per_m_K": {"at 200 K": {"pure": 921, "with_defects": 281}, "at 400 K": {"pure": 317, "with_defects": 155}, "at 600 K": {"pure": 190, "with_defects": 110}, "with boundaries that limit free paths to 20 nm, at 300 K": {"pure": 37.9, "with_defects": 29.6}, "with boundaries that limit free paths to 100 nm, at 300 K": {"pure": 115, "with_defects": 63.2}, "with boundaries that limit free paths to 1000 nm, at 300 K": {"pure": 282, "with_defects": 103}}, "below_which_half_of_the_heat_is_carried_by_relaxation_times_at_300_K": {"frequency_THz": {"pure": 5.7}, "free_path_nm": {"pure": 470}}, "mean_scattering_rates_of_phonons_at_300_K_per_ns": {"2 THz": {"by_the_defects": 0.55, "by_their_mass_alone": 0.012, "by_their_bonds_alone": 0.49, "in_the_pure_crystal": 1.9}, "3 THz": {"by_the_defects": 4.4, "by_their_mass_alone": 0.071, "by_their_bonds_alone": 3.2, "in_the_pure_crystal": 9.2}, "4 THz": {"by_the_defects": 46, "by_their_mass_alone": 0.27, "by_their_bonds_alone": 20, "in_the_pure_crystal": 8.1}, "6 THz": {"by_the_defects": 220, "by_their_mass_alone": 2.3, "by_their_bonds_alone": 290, "in_the_pure_crystal": 25}, "8 THz": {"by_the_defects": 120, "by_their_mass_alone": 17, "by_their_bonds_alone": 130, "in_the_pure_crystal": 28}, "12 THz": {"by_the_defects": 72, "by_their_mass_alone": 20, "by_their_bonds_alone": 63, "in_the_pure_crystal": 100}}}, "lowest_resonance": {"frequency_THz": 4.9}, "the_guest's_neighbours": [{"to": "1 C", "distance_Å": 2.22, "stretching_constant_eV_per_Å2": 8.4}, {"to": "3 C", "distance_Å": 2.23, "stretching_constant_eV_per_Å2": 9.3}], "Si's_neighbours_in_the_pure_crystal": [{"to": "4 C", "distance_Å": 1.89, "stretching_constant_eV_per_Å2": 10.0}], "principal_stiffnesses_against_moving_that_atom_alone_eV_per_Å2": {"Ca": [14.8, 14.8, 17.2], "Si in the pure crystal": [26.3, 26.3, 26.3]}}, "HSE06": {"mean_conductivity_at_300_K_without_free_carriers_W_per_m_K": {"pure": 517, "1e17 per cm³": 514, "1e18 per cm³": 488, "1e19 per cm³": 380, "1e20 per cm³": 202, "1e21 per cm³": 67.5}, "defects_per_cm3_that_lower_it_by": {"a tenth": 2.1e+18, "half": 4.8e+19}, "with_1e20_defects_per_cm3": {"fall_at_300_K_percent": 61, "added_thermal_resistivity_at_300_K_m_K_per_kW": 3.0, "conductivity_at_300_K_with_part_of_the_scattering_W_per_m_K": {"the change of mass alone": 429, "the change of the bonds alone": 212}, "other_conductivities_W_per_m_K": {"at 200 K": {"pure": 986, "with_defects": 283}, "at 400 K": {"pure": 344, "with_defects": 160}, "at 600 K": {"pure": 207, "with_defects": 115}, "with boundaries that limit free paths to 20 nm, at 300 K": {"pure": 39.1, "with_defects": 30.3}, "with boundaries that limit free paths to 100 nm, at 300 K": {"pure": 121, "with_defects": 65.1}, "with boundaries that limit free paths to 1000 nm, at 300 K": {"pure": 305, "with_defects": 106}}, "below_which_half_of_the_heat_is_carried_by_relaxation_times_at_300_K": {"frequency_THz": {"pure": 5.8}, "free_path_nm": {"pure": 510}}, "mean_scattering_rates_of_phonons_at_300_K_per_ns": {"2 THz": {"by_the_defects": 0.58, "by_their_mass_alone": 0.013, "by_their_bonds_alone": 0.52, "in_the_pure_crystal": 1.9}, "3 THz": {"by_their_mass_alone": 0.071, "in_the_pure_crystal": 8.5}, "4 THz": {"by_their_mass_alone": 0.27, "in_the_pure_crystal": 7.4}, "6 THz": {"by_the_defects": 240, "by_their_mass_alone": 2.3, "by_their_bonds_alone": 270}, "8 THz": {"by_the_defects": 120, "by_their_mass_alone": 17, "by_their_bonds_alone": 140, "in_the_pure_crystal": 28}, "12 THz": {"by_the_defects": 75, "by_their_mass_alone": 20, "by_their_bonds_alone": 65, "in_the_pure_crystal": 91}}}, "lowest_resonance": {"frequency_THz": 4.7}, "the_guest's_neighbours": [{"to": "1 C", "distance_Å": 2.2, "stretching_constant_eV_per_Å2": 8.9}, {"to": "3 C", "distance_Å": 2.21, "stretching_constant_eV_per_Å2": 9.9}], "Si's_neighbours_in_the_pure_crystal": [{"to": "4 C", "distance_Å": 1.88, "stretching_constant_eV_per_Å2": 10.5}], "principal_stiffnesses_against_moving_that_atom_alone_eV_per_Å2": {"Ca": [14.3, 15.6, 17.1], "Si in the pure crystal": [27.0, 27.0, 27.0]}}, "PBEsol": {"mean_conductivity_at_300_K_without_free_carriers_W_per_m_K": {"pure": 463, "1e17 per cm³": 460, "1e18 per cm³": 437, "1e19 per cm³": 335, "1e20 per cm³": 155, "1e21 per cm³": 42.2}, "defects_per_cm3_that_lower_it_by": {"a tenth": 2.1e+18, "half": 3.8e+19}, "with_1e20_defects_per_cm3": {"fall_at_300_K_percent": 67, "added_thermal_resistivity_at_300_K_m_K_per_kW": 4.3, "conductivity_at_300_K_with_part_of_the_scattering_W_per_m_K": {"the change of mass alone": 388, "the change of the bonds alone": 161}, "other_conductivities_W_per_m_K": {"at 200 K": {"pure": 892, "with_defects": 196}, "at 400 K": {"pure": 306, "with_defects": 128}, "at 600 K": {"pure": 182, "with_defects": 96.0}, "with boundaries that limit free paths to 20 nm, at 300 K": {"pure": 37.5, "with_defects": 29.3}, "with boundaries that limit free paths to 100 nm, at 300 K": {"pure": 113, "with_defects": 62.8}, "with boundaries that limit free paths to 1000 nm, at 300 K": {"pure": 279, "with_defects": 96.6}}, "below_which_half_of_the_heat_is_carried_by_relaxation_times_at_300_K": {"frequency_THz": {"pure": 5.5}, "free_path_nm": {"pure": 510}}, "mean_scattering_rates_of_phonons_at_300_K_per_ns": {"2 THz": {"by_their_mass_alone": 0.014, "by_their_bonds_alone": 2.9, "in_the_pure_crystal": 2.6}, "3 THz": {"by_the_defects": 110, "by_their_mass_alone": 0.084, "by_their_bonds_alone": 350, "in_the_pure_crystal": 8.7}, "4 THz": {"by_the_defects": 52, "by_their_mass_alone": 0.32, "by_their_bonds_alone": 37, "in_the_pure_crystal": 7.2}, "6 THz": {"by_the_defects": 140, "by_their_mass_alone": 3.0, "by_their_bonds_alone": 200, "in_the_pure_crystal": 25}, "8 THz": {"by_the_defects": 120, "by_their_mass_alone": 19, "by_their_bonds_alone": 120, "in_the_pure_crystal": 32}, "12 THz": {"by_the_defects": 72, "by_their_mass_alone": 16, "by_their_bonds_alone": 61, "in_the_pure_crystal": 100}}}, "lowest_resonance": {"frequency_THz": 2.6}, "the_guest's_neighbours": [{"to": "1 C", "distance_Å": 2.21, "stretching_constant_eV_per_Å2": 8.6}, {"to": "3 C", "distance_Å": 2.21, "stretching_constant_eV_per_Å2": 9.5}], "Si's_neighbours_in_the_pure_crystal": [{"to": "4 C", "distance_Å": 1.89, "stretching_constant_eV_per_Å2": 10.1}], "principal_stiffnesses_against_moving_that_atom_alone_eV_per_Å2": {"Ca": [13.5, 13.9, 16.4], "Si in the pure crystal": [25.2, 25.2, 25.2]}}}, "structure": {"host": {"cell_in_Å": {"r²SCAN": {"a": 4.354}, "HSE06": {"a": 4.344}, "PBEsol": {"a": 4.358}}, "sites_in_r²SCAN": [["Si", "4a", 0.0, 0.0, 0.0], ["C", "4c", 0.25, 0.25, 0.25]], "starting_structure": "a measured one from the Crystallography Open Database"}, "the_guest's_place_in_r²SCAN_as_fractions_of_the_cell": [0.982, 0.021, 0.979], "nearby_atoms_in_r²SCAN_in_Å_from_the_guest_with_x_along_a_and_y_in_the_plane_of_a_and_b": [["Ca", 0.0, 0.0, 0.0], ["C", -1.3, 1.28, -1.28], ["C", 1.34, 1.17, 1.35], ["C", 1.34, -1.35, -1.17], ["C", -1.18, -1.34, 1.34], ["Si", 0.08, 2.15, -2.15], ["Si", -2.17, -0.1, -2.15], ["Si", -2.17, 2.15, 0.1], ["Si", 2.28, 2.1, 0.13], ["Si", 2.28, -0.13, -2.1], ["Si", -2.12, -2.29, 0.13], ["Si", 0.12, -2.3, -2.1], ["Si", -2.12, -0.13, 2.29], ["Si", 0.12, 2.1, 2.3], ["Si", 2.27, -0.06, 2.29], ["Si", 2.27, -2.29, 0.06], ["Si", 0.05, -2.28, 2.28]]}, "notes": {"on all the methods": ["These values are for this defect alone, spread at random, with no clusters or precipitates. The higher concentrations may be far more than the crystal can dissolve.", "A charged defect comes with free carriers or with other defects that balance its charge, and their own scattering is left out, as is any heat that carriers conduct. For a shallow dopant, the free carriers can scatter more than the dopant does.", "The charge's pull on the ions is included only within the supercell. In 16 tests in r²SCAN, carrying it on to 11 Å by Coulomb's law typically raised the added resistivity by about 10% (from −4 to +21%), so it's probably a little low here, unless other charges screen that pull. The rates at the lowest frequencies typically rose by half, and at most nearly threefold, while some others fell. In 56 more tests it moved the lowest resonance by over 10% in about a tenth, and at most by a factor of two.", "Scattering by the defect's spin, or by its hopping between equivalent distortions, is left out.", "Spin–orbit coupling is left out.", "In r²SCAN, the added resistivity at 1e20 per cm³ changes by 5.4% without the finest mesh of wavevectors, by relaxation times, and by 3.5% if the second neighbours' own force constants come from the strain alone.", "In the small supercell, one k-point leaves a force of up to 0.21 eV/Å in r²SCAN on the structure that was relaxed with several. So the defect feels its periodic images strongly there, and the other methods' differences from r²SCAN are less sure.", "The pure crystal's own force constants and scattering rates were calculated once beforehand, in 93 core-hours, which the runs below leave out.", "VASP prints its BRMIX warning once in a charged cell's first, rough run, since that starts from neutral atoms' density. That one is harmless."], "on PBEsol": ["Its highest filled level lies only 0.21 eV below the lowest empty one of that spin. The force constants are sensitive to that gap, and phonons may also scatter by exciting the electrons, which is left out."]}, "run_times": ["r²SCAN relaxation in VASP, 2 runs (64 to 216 atoms): 495 to 727 s each on 32 vCPUs (AMD EPYC, Intel Xeon).", "r²SCAN relaxation in VASP (64 atoms): 68 s on 16 vCPUs (AMD EPYC).", "r²SCAN force constants in VASP, 2 runs (64 atoms): 1,122 to 1,508 s each on 16 vCPUs (AMD EPYC, Intel Xeon).", "the change in the force constants, and the supercell's stability, 4 runs: 1 to 2 s each on 4 vCPUs (AMD EPYC, Intel Xeon).", "r²SCAN force constants in VASP, 6 runs (216 atoms): 1,554 to 2,802 s each on 32 vCPUs (AMD EPYC).", "the T-matrix, and the Boltzmann equation in phono3py, 3 runs: 293 to 376 s each on 16 vCPUs (AMD EPYC, Intel Xeon).", "the scattering's phase shifts, for any resonances, 3 runs: 75 to 96 s each on 16 vCPUs (Intel Xeon).", "HSE06 relaxation in VASP (64 atoms): 393 s on 16 vCPUs (AMD EPYC).", "HSE06 single point, with the orbitals' phases, in VASP (64 atoms): 254 s on 16 vCPUs (Intel Xeon).", "HSE06 force constants in VASP, 2 runs (64 atoms): 833 to 1,741 s each on 16 vCPUs (AMD EPYC, Intel Xeon).", "PBEsol relaxation in VASP (64 atoms): 142 s on 16 vCPUs (Intel Xeon).", "PBEsol force constants in VASP (64 atoms): 768 s on 16 vCPUs (Intel Xeon)."]}